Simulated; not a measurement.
{"formula": "C12H6N2S3", "space_group": "P-1", "property": "electric field gradients and quadrupole couplings", "method": {"name": "r²SCAN+rVV10", "program": "dft", "known_error": "In our tests on 74 crystals, 83 quadrupole couplings of various elements lay typically 10% from the measured ones, and within 25% four times in five, though small ones can be far off."}, "notes": ["The gradients are for atoms at rest. Vzz is the tensor's principal value of largest size. A coupling is the size of eQVzz/h, for the isotope's tabulated quadrupole moment Q (Stone, IAEA, INDC(NDS)-0833, 2021). A site's number counts its element's sites in the structure's order.", "Our tests had no ²H, and no ¹⁴N in a molecule. Where water or a CH₃, NH₃ or NH₄ group turns, a measured coupling is an average, and can be far smaller."], "caution": "Some of these results are doubtful; see the notes after them.", "values": {"sites": {"C1": {"Vzz_1e21_V_per_m2": -1.6, "asymmetry": 0.65}, "C2": {"Vzz_1e21_V_per_m2": -1.6, "asymmetry": 0.73}, "C3": {"Vzz_1e21_V_per_m2": -2.2, "asymmetry": 0.32}, "C4": {"Vzz_1e21_V_per_m2": -2.17, "asymmetry": 0.3}, "C5": {"Vzz_1e21_V_per_m2": 1.55, "asymmetry": 1.0}, "C6": {"Vzz_1e21_V_per_m2": -1.63, "asymmetry": 0.95}, "C7": {"Vzz_1e21_V_per_m2": -2.33, "asymmetry": 0.94}, "C8": {"Vzz_1e21_V_per_m2": 2.74, "asymmetry": 0.36}, "C9": {"Vzz_1e21_V_per_m2": -2.34, "asymmetry": 0.89}, "C10": {"Vzz_1e21_V_per_m2": 3.24, "asymmetry": 0.11}, "C11": {"Vzz_1e21_V_per_m2": 2.78, "asymmetry": 0.34}, "C12": {"Vzz_1e21_V_per_m2": 3.15, "asymmetry": 0.12}, "H1": {"Vzz_1e21_V_per_m2": 2.74, "asymmetry": 0.09, "isotope": "2H", "quadrupole_coupling_size_MHz": 0.189, "highest_NQR_line_MHz": 0.146}, "H2": {"Vzz_1e21_V_per_m2": 2.71, "asymmetry": 0.09, "isotope": "2H", "quadrupole_coupling_size_MHz": 0.187, "highest_NQR_line_MHz": 0.145}, "H3": {"Vzz_1e21_V_per_m2": 2.88, "asymmetry": 0.06, "isotope": "2H", "quadrupole_coupling_size_MHz": 0.199, "highest_NQR_line_MHz": 0.152}, "H4": {"Vzz_1e21_V_per_m2": 2.84, "asymmetry": 0.06, "isotope": "2H", "quadrupole_coupling_size_MHz": 0.196, "highest_NQR_line_MHz": 0.15}, "H5": {"Vzz_1e21_V_per_m2": 2.86, "asymmetry": 0.06, "isotope": "2H", "quadrupole_coupling_size_MHz": 0.198, "highest_NQR_line_MHz": 0.151}, "H6": {"Vzz_1e21_V_per_m2": 2.88, "asymmetry": 0.06, "isotope": "2H", "quadrupole_coupling_size_MHz": 0.199, "highest_NQR_line_MHz": 0.152}, "N1": {"Vzz_1e21_V_per_m2": -9.47, "asymmetry": 0.27, "Vzz_axis": "at 58° to its shortest bond (to C)", "isotope": "14N", "quadrupole_coupling_size_MHz": 4.68, "highest_NQR_line_MHz": 3.83}, "N2": {"Vzz_1e21_V_per_m2": -9.38, "asymmetry": 0.23, "Vzz_axis": "at 57° to its shortest bond (to C)", "isotope": "14N", "quadrupole_coupling_size_MHz": 4.64, "highest_NQR_line_MHz": 3.75}, "S1": {"Vzz_1e21_V_per_m2": -23.5, "asymmetry": 0.73, "isotope": "33S", "quadrupole_coupling_size_MHz": 39.4, "highest_NQR_line_MHz": 21.4}, "S2": {"Vzz_1e21_V_per_m2": -22.9, "asymmetry": 0.77, "isotope": "33S", "quadrupole_coupling_size_MHz": 38.4, "highest_NQR_line_MHz": 21.0}, "S3": {"Vzz_1e21_V_per_m2": 16.1, "asymmetry": 0.47, "isotope": "33S", "quadrupole_coupling_size_MHz": 26.9, "highest_NQR_line_MHz": 13.9}}}, "structure": {"cell": {"a": 6.693, "b": 9.259, "c": 9.449, "alpha": 102.51, "beta": 97.79, "gamma": 101.04}, "sites": [["C", "2i", 0.0339, 0.1166, 0.2765], ["C", "2i", 0.0448, 0.2389, 0.4], ["C", "2i", 0.1023, 0.7942, 0.5169], ["C", "2i", 0.1202, 0.0079, 0.7324], ["C", "2i", 0.2126, 0.3165, 0.136], ["C", "2i", 0.2366, 0.4403, 0.2631], ["C", "2i", 0.2538, 0.485, 0.9921], ["C", "2i", 0.2596, 0.5143, 0.8524], ["C", "2i", 0.2874, 0.6082, 0.1189], ["C", "2i", 0.298, 0.6616, 0.8395], ["C", "2i", 0.3267, 0.7582, 0.1029], ["C", "2i", 0.331, 0.7837, 0.9652], ["H", "2i", 0.1368, 0.7223, 0.421], ["H", "2i", 0.1623, 0.1153, 0.815], ["H", "2i", 0.2341, 0.4182, 0.7575], ["H", "2i", 0.3036, 0.6848, 0.7323], ["H", "2i", 0.3502, 0.851, 0.2003], ["H", "2i", 0.3572, 0.8986, 0.9515], ["N", "2i", 0.2178, 0.3393, 0.0047], ["N", "2i", 0.2759, 0.5815, 0.2538], ["S", "2i", 0.1993, 0.1281, 0.149], ["S", "2i", 0.2289, 0.4119, 0.4413], ["S", "2i", 0.2483, 0.9753, 0.588]], "relaxed_in": "r²SCAN+rVV10", "starting_structure": "a measured one from the Crystallography Open Database"}, "ground_state": {"method": "r²SCAN+rVV10", "program": "dft", "energy_above_hull_meV_per_atom": 272, "magnetic_order": "none"}, "notes_on_the_results": {"notes": ["By Löwdin's projections, N1's p orbital along the axis of Vzz holds 1.60 electrons, and the two across it 1.13 each on average; N2's p orbital along the axis of Vzz holds 1.60 electrons, and the two across it 1.14 each on average. These counts move charge from anions to cations, so they compare only between sites with like neighbours, and to about 0.03 electron. In our tests such counts followed large changes of a gradient, but not always those of about 10%.", "Where the asymmetry is near 1, Vzz's sign and axis say little.", "The remaining notes are on the crystal's structure and ground state.", "In our tests on crystals of molecules, so narrow a gap in r²SCAN+rVV10 was typically 25 to 40% narrower than HSE06's, which may itself be too narrow."]}, "run_times": {"this_property": ["r²SCAN+rVV10 single point with electric field gradients (46 atoms, 80 k-points): 26 s on 16 vCPUs (AMD EPYC).", "r²SCAN+rVV10 single point (46 atoms, 80 k-points): 33 s on 16 vCPUs (AMD EPYC).", "Together these used 16 vCPU-minutes."]}}